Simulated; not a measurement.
{"formula": "GaAl3N4", "space_group": "Pmn2_1", "property": "point defect", "of": {"defect": "N on Al's site", "site": ["Al", "2a", 0, 0.8314, 0.4996]}, "method": {"name": "r²SCAN supercell at one k-point, searched from several starting structures in PBEsol, corrected for its size, and set against HSE06's band edges", "program": "VASP 6.6.1, with our DFT code for the band edges and the permittivity, and pydefect 0.10.1 for the correction", "known_error": "This sort of defect wasn't checked systematically, but donors' levels deeper than 0.1 eV were 0.4 eV from measured ones on average, and anion vacancies' 0.6 eV; formation energies were 0.5 eV off for Schottky and Frenkel pairs, nearly all in halides, and a like calculation of neutral oxygen vacancies was 0.8 eV off."}, "notes": ["N₂ is taken as no richer than at 1000 K and 1 bar, and all else is at 0 K.", "The remaining notes are on the crystal's structure and ground state.", "The gap in r²SCAN is typically 20 to 30% too narrow, by our tests."], "caution": "Some of these results are doubtful; see the notes after them.", "structure": {"cell": {"a": 6.248, "b": 5.41, "c": 5.039}, "sites": [["Ga", "2a", 0, 0.1661, 0], ["Al", "2a", 0, 0.8314, 0.4996], ["Al", "4b", 0.2499, 0.3339, 0.4995], ["N", "2a", 0, 0.1651, 0.3899], ["N", "2a", 0, 0.8248, 0.876], ["N", "4b", 0.2444, 0.6631, 0.3758]], "relaxed_in": "r²SCAN", "starting_structure": "a calculated one from the Alexandria database"}, "values": {"host_band_gap_eV": 4.96, "stable_charges": null, "transition_levels": [{"charges": "+2/+1", "above_valence_band_eV": 1.18, "below_conduction_band_eV": 3.79}, {"charges": "+1/0", "above_valence_band_eV": 2.38, "below_conduction_band_eV": 2.58}, {"charges": "0/-1", "above_valence_band_eV": 2.63, "below_conduction_band_eV": 2.34}, {"charges": "-1/-2", "above_valence_band_eV": null, "below_conduction_band_eV": null}, {"charges": "-2/-3", "above_valence_band_eV": null, "below_conduction_band_eV": null}, {"charges": "-3/-4", "above_valence_band_eV": 4.89, "below_conduction_band_eV": 0.07}], "formation_energy_with_fermi_level_at_valence_band_top_eV": {"+2": 5.58, "+1": 6.76, "0": 9.14, "-1": 11.77, "-2": null, "-3": 19.51, "-4": 24.41}, "formation_energy_with_fermi_level_in_mid_gap_eV": 9.14, "growth_for_these_energies": {"favours_the_defect": "most", "chemical_potentials_from_elements_at_0_K_eV": {"N": -1.03, "Al": -2.23}, "in_equilibrium_with": ["N₂ gas at 1000 K and 1 bar", "solid GaN from the Materials Project"]}, "opposite_growth": {"chemical_potentials_from_elements_at_0_K_eV": {"N": -1.31, "Al": -1.96}, "in_equilibrium_with": ["elemental Ga", "solid AlN from the Materials Project"], "adds_to_formation_energy_eV": 0.55}, "unpaired_electrons": {"+2": 0, "+1": 1, "0": 0, "-1": 1, "-2": 0, "-3": 1, "-4": 0}, "capture_of_a_carrier": {"charge_before": 1, "captures": "electron", "zero_phonon_line_eV": 2.58, "relaxation_energy_eV": 0.77, "mean_phonon_energy_meV": 63, "huang_rhys_factor": null, "classical_barrier_to_nonradiative_capture_eV": 1.08, "emission_peak_if_radiative_eV": 1.82, "emission_width_at_300_K_eV": 0.57}}, "ground_state": {"method": "r²SCAN", "program": "our DFT code", "energy_above_hull_meV_per_atom": 2, "magnetic_order": "none"}, "notes_on_the_results": {"notes": ["Charges from +2 to −4 were calculated, in a supercell of 64 atoms whose images lie 9.7 Å apart. There, at one mean-value k-point, away from Γ, VASP relaxed 26 defect structures with PBEsol, and then, with r²SCAN, the best at each charge that the defect held. A relaxation stops, often at its first step in the second functional, once it is predicted to gain under 4 meV more in the first or 8 meV in the second, and that gain is counted. One that runs out of steps may have up to 50 meV left. The size correction (after Kumagai and Oba) uses a static permittivity of 8.1 to 9.4 by axis. Of two sites it is on the one that is lowest at a charge of +2, by 0.11 eV in PBEsol. Its other charges were started only there, and on another site its levels may differ.", "Aligned by the mean electrostatic potential, HSE06's valence-band top lies 0.64 eV below r²SCAN's, and its conduction-band bottom 0.12 eV above r²SCAN's, whose gap is 4.20 eV with the supercell's settings. Unless it is said below, a deep level stays put while those edges move, so its depth changes by that edge's shift.", "At a charge of +2, it has 4 N at 1.56 Å, where Al had 4 N at 1.89 Å. At a charge of +1, with one unpaired electron and 77% of the atoms' spin on two N, it has 3 N at 1.49 Å, where Al had 4 N at 1.89 Å (of which 1 N is now 2.41 Å away), and lies 0.4 Å off the site. At a charge of 0, it has 3 N at 1.56 Å, where Al had 4 N at 1.89 Å (of which 1 N is now 2.78 Å away). At a charge of −1, with one unpaired electron and 72% of the atoms' spin on one N, it has 2 N at 1.48 Å, where Al had 4 N at 1.89 Å (of which 2 N are now 2.65 to 2.75 Å away), and lies 0.6 Å off the site, and one N atom has moved 0.7 Å away from the defect's site. At a charge of −3, with one unpaired electron and 66% of the atoms' spin on one N, it has 1 N at 1.42 Å, where Al had 4 N at 1.89 Å (of which 3 N are now 2.63 to 3.26 Å away), and lies 1.4 Å off the site, and one N atom has moved 0.7 Å away from the defect's site.", "At a charge of −2 it or the atoms near it can rearrange, but the best such structure that was found misses being stable by 0.58 eV where it comes nearest: it has 2 N at 1.55 to 1.59 Å, where Al had 4 N at 1.89 Å (of which 2 N are now 2.55 to 3.00 Å away), and lies 0.9 Å off the site.", "These energies put the crystal 2 meV per atom above its competing phases of other formulas, which is within the functional's error, so it is taken as level with them, which narrows the chemical potentials' range or fixes them.", "At a charge of +1 the defect can capture an electron from the conduction-band bottom, which frees 2.58 eV. The atoms then move, by 6.1 amu^½ Å in mass-weighted distance, and give 0.77 eV to phonons, so the emission peaks at 1.82 eV. Of that relaxation, 0.23 eV is the correction for the cell's size, mostly for the ions' polarisation beyond it. The motion and its forces are only those within the cell. By the forces that set off that motion, the phonons' mean energy is 63 meV, and so the Huang–Rhys factor is 12. That makes the band 0.52 eV wide at half its height in the cold, and 0.57 eV at 300 K. The two states' parabolas cross 1.1 eV up, which is the classical barrier to capture without light. Any error in HSE06's gap passes into these energies. Stiff modes rule the phonons' mean energy, and far softer ones the atoms' motion, so that Huang–Rhys factor can't be trusted. In our tests in GaN, this method's emission peaks were 0.15 to 0.9 eV too low.", "That near the conduction-band bottom, and at so high a charge, (−3/−4) may not lie in the gap at all, given the error of the correction for the cell's size.", "The closed shell at a charge of −2 came out unstable beside a stable open one, from whose structure it wasn't started. So a lower form or spin of it may have been missed, and its energy and levels aren't settled.", "These numbers aren't settled, and are only for information. The charges that came out stable are +2, +1, 0, −1, −3 and −4. With the Fermi level at the valence-band top, the formation energy came out at 16.22 eV at a charge of −2. Counted from the valence-band top, the runs put the level (−1/−3) at 3.87 eV.", "The size correction reaches 3.9 eV, so the energy at a charge of −3 and −4 is less sure. The level (−3/−4) lies inside r²SCAN's own conduction band, and would leave the gap if it moved with that edge to HSE06's. Its structure at a charge of −4 isn't described here, and may differ by bonds that are broken or made. Only the nearest neighbours are listed, so longer bonds may be left out. HSE06 often makes so wide a gap too narrow, by a few tenths of an eV or, in the widest, by over 2 eV, so levels may lie further from one edge or both than is given, and one just inside the true gap may be missed. The edges' error also passes into the formation energies of charged states, and of those with a shallow or localised carrier."]}, "run_times": {"this_property": ["Our DFT code, r²SCAN single point (16 atoms, 54 k-points): 5 s on 4 vCPUs (AMD EPYC).", "Our DFT code, HSE06 single point (16 atoms, 36 k-points): 19 s on 16 vCPUs (AMD EPYC).", "Our DFT code, r²SCAN single point with band energies (16 atoms, 108 k-points, bands at 4 k-points): 7 s on 4 vCPUs (AMD EPYC).", "Our DFT code, r²SCAN DFPT Γ-point phonons, permittivity and Born charges with their ground state (16 atoms, 54 k-points, further k-points of its own for the field's response): 25 s on 16 vCPUs (AMD EPYC).", "pydefect, finite-size charge corrections, 28 runs: 2 to 3 s each on 4 vCPUs (AMD EPYC), summing to 70 s.", "Its runs, timed or not, include those on the perfect crystal, and any on an element, but not those behind its hull of competing phases."]}}